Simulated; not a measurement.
{"pair": "Ti–Sb", "atomic_numbers": [22, 51], "series": ["Short-range repulsion between Ti and another atom", "Short-range repulsion between Sb and another atom"], "about": "The energy of two neutral atoms as they're pushed together, over that of the separate atoms in the same method. It sets how an ion scatters and slows in plasma etching, sputtering and implantation. Each value is that of the lowest electronic state found with the nuclei at rest. A real collision can be too fast to stay in that state, and can eject electrons, and in a solid the neighbours change the last few eV.", "method": "All-electron calculations in PySCF, spin-unrestricted, with scalar relativity (spin-free X2C), Gaussian nuclei, density fitting and no spin–orbit coupling. The basis is Dyall's uncontracted all-electron triple-zeta one, to which we added even-tempered diffuse functions, and d and f functions in its gaps. It has no counterpoise correction. Of the functionals, r²SCAN is the main one, and only ωB97M-V has a term for dispersion.", "search": "At each distance r²SCAN searched the spins and the numbers of filled σ, π, δ and φ orbitals, in the like double-zeta basis, with real orbitals and the symmetry C2v. It moved one electron at a time, tried the neighbouring distances' configurations and orbitals, and tried opposite spins on the two atoms. The other methods ranked up to twelve of its configurations within 2 eV of its lowest, in that basis. Its own lowest few and each of theirs were then run in the triple-zeta basis, where each method gives its lowest. They all start from r²SCAN's orbitals, so they can miss a state that it puts higher or lacks, as where Hartree–Fock would part the two spins further, or slide into another of the same symmetry. No solution's stability was tested, so one may be a saddle point, and too high. For each free atom, up to eight within 2 eV were run in every method. A d-block atom was also run from every high-spin filling of its s and d orbitals, and of their hybrids. Under about 100 eV, Hartree–Fock then made a like search of its own for the pair, and gives the lower of its two results. MP2 and CCSD(T) weren't run on that search's states.", "correlated_methods": "CCSD(T) is unrestricted MP2 in the triple-zeta basis, plus the difference between CCSD(T) and MP2 in the double-zeta one, without its highest empty orbitals. For the pair it's the lowest over the configurations that are lowest in r²SCAN, ωB97M-V or MP2. A run with an amplitude over 0.6 has broken down, and isn't counted, for the pair or for an atom. CCSD(T) also needs the same Hartree–Fock determinant in both bases. So under 100 eV it isn't given where a jump in the difference between their MP2 correlation energies suggests otherwise, as at about 0.2% of points. MP2 and CCSD(T) correlate the outer 35 of the 73 electrons, and are given only at distances where a gap still lies between those and the rest. In MP2 tests of four heavy pairs that freeze shallow shells, that raised the repulsion by up to 4% at 20 to 110 eV, and by up to 16% at a few eV.", "formulas": "ZBL, Kr–C and Molière aren't calculations of this pair. They're the general screened Coulomb formulas that simulators of sputtering and implantation use, with the last two on Firsov's screening length, as in SDTrimSP's manual (Mutzke et al., report IPP 2019-02).", "numerical_checks": "A sample of 89 pairs was searched again, about twice as widely. Atoms with open d shells are the hardest to search, and there is one such atom in 39 of those pairs, and two in 14. Of the sample's 1845 distances, the second search was over 0.05 eV lower at 5 (at worst by 0.08 eV, for Mg–La at 2.2 Å, or 4% of its energy of 2.11 eV), and the first at 4 (at worst by 0.12 eV, for Br–Zr at 2 Å, or 7.1% of its energy of -1.67 eV). At 24 test geometries of 12 pairs, a much finer grid, exact integrals on the same density, and dropping fewer nearly dependent functions each moved r²SCAN's repulsion by at most 0.004 eV, and at most 0.7%.", "lab_check": "This sort of pair hasn't been checked against measurements, which we have only for pairs of noble gases. Pairs of noble gases missed our check against 26 curves of 14 pairs, which were fitted to the scattering of fast beams between 1954 and 1974, and mostly come from one review (Leonas, Sov. Phys. Usp. 15, 266 (1973)). At the middles of those curves, from 0.4 to 78 eV, r²SCAN's closest approach is off by a mean 5.4% (the mark was 5%, the signed mean is +3.7% and the worst 13%), CCSD(T)'s by 5.4% and the ZBL formula's by 9.7%. In its changes between pairs, of a mean 0.61 Å, r²SCAN is off by 21% (the mark was a third), with the right sign in 219 of the 222 over 0.1 Å.", "doubts": ["CCSD(T) puts the free Ti atom's configuration that is lowest in r²SCAN 0.9 eV over another. So the two methods' curves end in unlike atoms, and r²SCAN's last few eV are less sure, as are the formulas' errors against them.", "Some of these results are doubtful; see the notes after them."], "free_atoms_in_r²SCAN": {"Ti": {"spin": 4, "highest_filled_level_eV": -2.77, "spin_in_other_methods": {"PBE0": 2, "ωB97M-V": 2, "Hartree–Fock": 2, "MP2": 2, "CCSD(T)": 2}}, "Sb": {"spin": 3, "highest_filled_level_eV": -5.83}}, "energies_eV": [{"distance_Å": 0.25, "r²SCAN": 11417.1, "LDA": 11389.2, "PBE0": 11411.8, "ωB97M-V": 11418.3, "Hartree–Fock": 11437.1, "MP2": 11428.1, "CCSD(T)": 11429.7, "ZBL": 11418.2, "Kr–C": 11064.0, "Molière": 11129.7}, {"distance_Å": 0.3, "r²SCAN": 7372.9, "LDA": 7351.4, "PBE0": 7368.6, "ωB97M-V": 7373.3, "Hartree–Fock": 7385.7, "MP2": 7378.6, "CCSD(T)": 7379.8, "ZBL": 7378.4, "Kr–C": 7182.5, "Molière": 7499.8}, {"distance_Å": 0.35, "r²SCAN": 4969.6, "LDA": 4951.9, "PBE0": 4966.2, "ωB97M-V": 4970.0, "Hartree–Fock": 4980.1, "MP2": 4973.2, "CCSD(T)": 4974.4, "ZBL": 4978.6, "Kr–C": 4857.1, "Molière": 5287.6}, {"distance_Å": 0.4, "r²SCAN": 3485.1, "LDA": 3469.3, "PBE0": 3482.3, "ωB97M-V": 3485.7, "Hartree–Fock": 3495.4, "MP2": 3488.9, "CCSD(T)": 3490.0, "ZBL": 3474.7, "Kr–C": 3388.9, "Molière": 3847.7}, {"distance_Å": 0.45, "r²SCAN": 2529.1, "LDA": 2515.1, "PBE0": 2527.0, "ωB97M-V": 2530.2, "Hartree–Fock": 2539.8, "MP2": 2533.3, "CCSD(T)": 2534.4, "ZBL": 2491.7, "Kr–C": 2424.8, "Molière": 2864.2}, {"distance_Å": 0.5, "r²SCAN": 1884.4, "LDA": 1872.2, "PBE0": 1882.8, "ωB97M-V": 1885.4, "Hartree–Fock": 1895.4, "MP2": 1888.0, "CCSD(T)": 1889.4, "ZBL": 1826.9, "Kr–C": 1771.5, "Molière": 2168.1}, {"distance_Å": 0.6, "r²SCAN": 1050.1, "LDA": 1040.8, "PBE0": 1048.7, "ωB97M-V": 1051.0, "Hartree–Fock": 1058.9, "MP2": 1052.1, "CCSD(T)": 1053.4, "ZBL": 1034.4, "Kr–C": 994.5, "Molière": 1287.0}, {"distance_Å": 0.7, "r²SCAN": 610.1, "LDA": 602.9, "PBE0": 609.3, "ωB97M-V": 611.2, "Hartree–Fock": 618.4, "MP2": 611.2, "CCSD(T)": 612.8, "ZBL": 617.2, "Kr–C": 588.2, "Molière": 789.2}, {"distance_Å": 0.8, "r²SCAN": 379.4, "LDA": 373.4, "PBE0": 378.9, "ωB97M-V": 380.4, "Hartree–Fock": 387.4, "MP2": 379.7, "CCSD(T)": 381.5, "ZBL": 382.8, "Kr–C": 361.7, "Molière": 494.7}, {"distance_Å": 0.9, "r²SCAN": 248.8, "LDA": 243.7, "PBE0": 248.4, "ωB97M-V": 249.6, "Hartree–Fock": 256.1, "MP2": 248.7, "CCSD(T)": 250.4, "ZBL": 244.7, "Kr–C": 229.0, "Molière": 315.3}, {"distance_Å": 1.0, "r²SCAN": 167.3, "LDA": 162.9, "PBE0": 167.0, "ωB97M-V": 168.0, "Hartree–Fock": 174.3, "MP2": 167.1, "CCSD(T)": 168.6, "ZBL": 160.4, "Kr–C": 148.3, "Molière": 203.5}, {"distance_Å": 1.1, "r²SCAN": 112.7, "LDA": 108.5, "PBE0": 112.5, "ωB97M-V": 113.3, "Hartree–Fock": 119.6, "MP2": 112.4, "CCSD(T)": 113.8, "ZBL": 107.3, "Kr–C": 97.59, "Molière": 132.6}, {"distance_Å": 1.2, "r²SCAN": 74.79, "LDA": 71.15, "PBE0": 74.77, "ωB97M-V": 75.75, "Hartree–Fock": 81.34, "MP2": 74.9, "CCSD(T)": 75.97, "ZBL": 73.21, "Kr–C": 65.09, "Molière": 87.19}, {"distance_Å": 1.3, "r²SCAN": 49.31, "LDA": 46.11, "PBE0": 49.4, "ωB97M-V": 50.23, "Hartree–Fock": 55.47, "MP2": 49.51, "CCSD(T)": 50.4, "ZBL": 50.79, "Kr–C": 43.85, "Molière": 57.72}, {"distance_Å": 1.4, "r²SCAN": 32.68, "LDA": 29.83, "PBE0": 32.84, "ωB97M-V": 33.56, "Hartree–Fock": 38.45, "MP2": 32.88, "CCSD(T)": 33.67, "ZBL": 35.78, "Kr–C": 29.79, "Molière": 38.43}, {"distance_Å": 1.5, "r²SCAN": 21.62, "LDA": 19.23, "PBE0": 21.81, "ωB97M-V": 22.46, "Hartree–Fock": 26.49, "MP2": 21.84, "CCSD(T)": 22.46, "ZBL": 25.58, "Kr–C": 20.37, "Molière": 25.72}, {"distance_Å": 1.6, "r²SCAN": 13.76, "LDA": 11.64, "PBE0": 13.96, "ωB97M-V": 14.61, "Hartree–Fock": 18.34, "MP2": 14.08, "CCSD(T)": 14.65, "ZBL": 18.52, "Kr–C": 14.0, "Molière": 17.3}, {"distance_Å": 1.8, "r²SCAN": 4.846, "LDA": 2.756, "PBE0": 5.052, "ωB97M-V": 5.573, "Hartree–Fock": 8.949, "MP2": 5.302, "CCSD(T)": 5.546, "ZBL": 10.06, "Kr–C": 6.705, "Molière": 7.906}, {"distance_Å": 2.0, "r²SCAN": 0.608, "LDA": -1.524, "PBE0": 0.712, "ωB97M-V": 1.215, "Hartree–Fock": 4.492, "MP2": 1.571, "CCSD(T)": 0.908, "ZBL": 5.681, "Kr–C": 3.255, "Molière": 3.659}, {"distance_Å": 2.2, "r²SCAN": -1.279, "LDA": -3.152, "PBE0": -1.121, "ωB97M-V": -0.577, "Hartree–Fock": 1.967, "MP2": -0.129, "CCSD(T)": -0.659, "ZBL": 3.311, "Kr–C": 1.597, "Molière": 1.711}, {"distance_Å": 2.4, "r²SCAN": -1.939, "LDA": -3.466, "PBE0": -1.775, "ωB97M-V": -1.202, "Hartree–Fock": 0.703, "MP2": -0.822, "CCSD(T)": -1.274, "ZBL": 1.978, "Kr–C": 0.79, "Molière": 0.807}], "closest_approach": {"about": "The turning point of a head-on collision with that energy in the centre-of-mass frame, by interpolating each method's energies.", "values": [{"energy_eV": 1, "distance_Å": {"r²SCAN": 1.973, "LDA": 1.864, "PBE0": 1.98, "ωB97M-V": 2.017, "Hartree–Fock": 2.336, "MP2": 2.051, "CCSD(T)": 1.993, "ZBL": 2.677, "Kr–C": 2.333, "Molière": 2.343}, "formulas'_errors_in_%_of_r²SCAN's_distance": {"ZBL": 35.7, "Kr–C": 18.3, "Molière": 18.8}, "of_the_methods_but_Hartree–Fock": {"spread_in_%_of_r²SCAN's_distance": 9.5, "against_ZBL": "all stop the atoms closer together"}}, {"energy_eV": 3, "distance_Å": {"r²SCAN": 1.869, "LDA": 1.792, "PBE0": 1.875, "ωB97M-V": 1.897, "Hartree–Fock": 2.103, "MP2": 1.903, "CCSD(T)": 1.887, "ZBL": 2.238, "Kr–C": 2.023, "Molière": 2.052}, "formulas'_errors_in_%_of_r²SCAN's_distance": {"ZBL": 19.7, "Kr–C": 8.2, "Molière": 9.8}, "of_the_methods_but_Hartree–Fock": {"spread_in_%_of_r²SCAN's_distance": 6.0, "against_ZBL": "all stop the atoms closer together"}}, {"energy_eV": 10, "distance_Å": {"r²SCAN": 1.667, "LDA": 1.627, "PBE0": 1.671, "ωB97M-V": 1.684, "Hartree–Fock": 1.768, "MP2": 1.673, "CCSD(T)": 1.685, "ZBL": 1.802, "Kr–C": 1.691, "Molière": 1.74}, "formulas'_errors_in_%_of_r²SCAN's_distance": {"ZBL": 8.1, "Kr–C": 1.5, "Molière": 4.4}, "of_the_methods_but_Hartree–Fock": {"spread_in_%_of_r²SCAN's_distance": 3.4, "against_ZBL": "all stop the atoms closer together"}}, {"energy_eV": 30, "distance_Å": {"r²SCAN": 1.421, "LDA": 1.399, "PBE0": 1.422, "ωB97M-V": 1.428, "Hartree–Fock": 1.467, "MP2": 1.423, "CCSD(T)": 1.429, "ZBL": 1.452, "Kr–C": 1.398, "Molière": 1.462}, "formulas'_errors_in_%_of_r²SCAN's_distance": {"ZBL": 2.2, "Kr–C": -1.6, "Molière": 2.9}, "of_the_methods_but_Hartree–Fock": {"spread_in_%_of_r²SCAN's_distance": 2.1, "against_ZBL": "all stop the atoms closer together"}}, {"energy_eV": 100, "distance_Å": {"r²SCAN": 1.129, "LDA": 1.12, "PBE0": 1.129, "ωB97M-V": 1.131, "Hartree–Fock": 1.147, "MP2": 1.129, "CCSD(T)": 1.132, "ZBL": 1.118, "Kr–C": 1.094, "Molière": 1.167}, "formulas'_errors_in_%_of_r²SCAN's_distance": {"ZBL": -1.0, "Kr–C": -3.1, "Molière": 3.3}, "of_the_methods_but_Hartree–Fock": {"spread_in_%_of_r²SCAN's_distance": 1.1, "against_ZBL": "all stop the atoms farther apart"}}, {"energy_eV": 300, "distance_Å": {"r²SCAN": 0.855, "LDA": 0.85, "PBE0": 0.854, "ωB97M-V": 0.855, "Hartree–Fock": 0.861, "MP2": 0.855, "CCSD(T)": 0.856, "ZBL": 0.854, "Kr–C": 0.84, "Molière": 0.911}, "formulas'_errors_in_%_of_r²SCAN's_distance": {"ZBL": -0.1, "Kr–C": -1.7, "Molière": 6.6}, "of_the_methods_but_Hartree–Fock": {"spread_in_%_of_r²SCAN's_distance": 0.7, "against_ZBL": "they disagree on the sign"}}, {"energy_eV": 1000, "distance_Å": {"r²SCAN": 0.609, "LDA": 0.607, "PBE0": 0.608, "ωB97M-V": 0.609, "Hartree–Fock": 0.61, "MP2": 0.609, "CCSD(T)": 0.609, "ZBL": 0.606, "Kr–C": 0.599, "Molière": 0.651}, "formulas'_errors_in_%_of_r²SCAN's_distance": {"ZBL": -0.4, "Kr–C": -1.6, "Molière": 6.9}, "of_the_methods_but_Hartree–Fock": {"spread_in_%_of_r²SCAN's_distance": 0.4, "against_ZBL": "all stop the atoms farther apart"}}, {"energy_eV": 3000, "distance_Å": {"r²SCAN": 0.4228, "LDA": 0.422, "PBE0": 0.4227, "ωB97M-V": 0.4228, "Hartree–Fock": 0.4233, "MP2": 0.423, "CCSD(T)": 0.4231, "ZBL": 0.4216, "Kr–C": 0.4178, "Molière": 0.4419}, "formulas'_errors_in_%_of_r²SCAN's_distance": {"ZBL": -0.3, "Kr–C": -1.2, "Molière": 4.5}, "of_the_methods_but_Hartree–Fock": {"spread_in_%_of_r²SCAN's_distance": 0.2, "against_ZBL": "all stop the atoms farther apart"}}]}, "momentum_transfer_cross_section": {"about": "The classical scattering integral of 1 − cos θ over the impact area, at that energy in the centre-of-mass frame, by our own quadrature. A calculated curve counts only where it's positive, so the pair's attraction is left out. The nuclear stopping is the energy that the moving atom loses to one at rest, integrated over the impact area, and so is that area times half its loss in a head-on collision. It's for the elements' mean masses, and leaves out electronic stopping.", "values": [{"energy_eV": 100, "area_Å²": {"r²SCAN": 4.67, "LDA": 4.59, "PBE0": 4.67, "ωB97M-V": 4.69, "MP2": 4.66, "CCSD(T)": 4.7, "ZBL": 4.6, "Kr–C": 4.38, "Molière": 4.91}, "formulas'_errors_in_%_of_r²SCAN's_area": {"ZBL": -1.5, "Kr–C": -6.2, "Molière": 5.2}, "nuclear_stopping": {"Ti on Sb": {"energy_in_the_laboratory_eV": 139, "eV_Å²": {"r²SCAN": 264.0, "ZBL": 260.0}}, "Sb on Ti": {"energy_in_the_laboratory_eV": 354, "eV_Å²": {"r²SCAN": 671.0, "ZBL": 661.0}}}}, {"energy_eV": 300, "area_Å²": {"r²SCAN": 2.83, "LDA": 2.79, "PBE0": 2.82, "ωB97M-V": 2.83, "MP2": 2.82, "CCSD(T)": 2.84, "ZBL": 2.75, "Kr–C": 2.67, "Molière": 3.1}, "formulas'_errors_in_%_of_r²SCAN's_area": {"ZBL": -2.5, "Kr–C": -5.6, "Molière": 9.7}, "nuclear_stopping": {"Ti on Sb": {"energy_in_the_laboratory_eV": 418, "eV_Å²": {"r²SCAN": 478.0, "ZBL": 466.0}}, "Sb on Ti": {"energy_in_the_laboratory_eV": 1063, "eV_Å²": {"r²SCAN": 1220.0, "ZBL": 1190.0}}}}, {"energy_eV": 1000, "area_Å²": {"r²SCAN": 1.45, "LDA": 1.44, "PBE0": 1.45, "ωB97M-V": 1.45, "MP2": 1.45, "CCSD(T)": 1.45, "ZBL": 1.45, "Kr–C": 1.41, "Molière": 1.67}, "formulas'_errors_in_%_of_r²SCAN's_area": {"ZBL": -0.2, "Kr–C": -2.7, "Molière": 15.5}, "nuclear_stopping": {"Ti on Sb": {"energy_in_the_laboratory_eV": 1393, "eV_Å²": {"r²SCAN": 818.0, "ZBL": 816.0}}, "Sb on Ti": {"energy_in_the_laboratory_eV": 3544, "eV_Å²": {"r²SCAN": 2080.0, "ZBL": 2080.0}}}}, {"energy_eV": 3000, "area_Å²": {"r²SCAN": 0.742, "LDA": 0.739, "PBE0": 0.742, "ωB97M-V": 0.742, "MP2": 0.743, "CCSD(T)": 0.743, "ZBL": 0.732, "Kr–C": 0.717, "Molière": 0.829}, "formulas'_errors_in_%_of_r²SCAN's_area": {"ZBL": -1.4, "Kr–C": -3.3, "Molière": 11.7}, "nuclear_stopping": {"Ti on Sb": {"energy_in_the_laboratory_eV": 4179, "eV_Å²": {"r²SCAN": 1260.0, "ZBL": 1240.0}}, "Sb on Ti": {"energy_in_the_laboratory_eV": 10631, "eV_Å²": {"r²SCAN": 3200.0, "ZBL": 3150.0}}}}]}, "electronic_states": {"about": "In r²SCAN. The screening is the energy as a share of the bare nuclei's repulsion. The spin is the excess of electrons with one spin over those with the other, or 2S. Where S² is well over S(S + 1), the determinant mixes several spin states, and its spin needn't be the true ground state's. Other methods' spins are given where their lowest configuration's differs. A dipole is positive if the second atom's end is. The next configuration's energy is over the lowest's, and is given only where one that was run lies within 1 eV. It has to differ in its numbers of σ, π, δ or φ electrons, or of doubly filled orbitals.", "values": [{"distance_Å": 0.25, "screening": 0.177, "electrons": "28 σ, 30 π, 12 δ, 3 φ", "spin": 3, "S²": 3.76, "highest_filled_level_eV": -3.9, "dipole_D": 0.17, "starts_tried": 24}, {"distance_Å": 0.3, "screening": 0.137, "electrons": "30 σ, 30 π, 12 δ, 1 φ", "S²": 1.7, "highest_filled_level_eV": -4.92, "dipole_D": 2.12, "starts_tried": 17}, {"distance_Å": 0.35, "screening": 0.108, "electrons": "29 σ, 32 π, 12 δ", "S²": 0.76, "highest_filled_level_eV": -5.43, "dipole_D": 1.28, "starts_tried": 8}, {"distance_Å": 0.4, "screening": 0.0863, "electrons": "29 σ, 32 π, 12 δ", "S²": 0.76, "highest_filled_level_eV": -5.1, "dipole_D": 1.04, "starts_tried": 8}, {"distance_Å": 0.45, "screening": 0.0704, "electrons": "29 σ, 32 π, 12 δ", "S²": 0.76, "highest_filled_level_eV": -4.91, "dipole_D": -1.63, "starts_tried": 9}, {"distance_Å": 0.5, "screening": 0.0583, "electrons": "30 σ, 31 π, 12 δ", "S²": 0.76, "highest_filled_level_eV": -4.72, "dipole_D": -5.14, "spin_in_other_methods": {"Hartree–Fock": 3}, "next_configuration_eV": 0.33, "starts_tried": 12}, {"distance_Å": 0.6, "screening": 0.039, "electrons": "30 σ, 31 π, 12 δ", "S²": 0.76, "highest_filled_level_eV": -3.44, "dipole_D": -3.97, "next_configuration_eV": 0.63, "starts_tried": 10}, {"distance_Å": 0.7, "screening": 0.0264, "electrons": "30 σ, 31 π, 12 δ", "S²": 0.76, "highest_filled_level_eV": -3.57, "dipole_D": -2.93, "starts_tried": 13}, {"distance_Å": 0.8, "screening": 0.0188, "electrons": "30 σ, 31 π, 12 δ", "S²": 0.76, "highest_filled_level_eV": -3.95, "dipole_D": -2.62, "starts_tried": 14}, {"distance_Å": 0.9, "screening": 0.0139, "electrons": "30 σ, 31 π, 12 δ", "S²": 0.77, "highest_filled_level_eV": -3.91, "dipole_D": -3.06, "next_configuration_eV": 0.19, "starts_tried": 20}, {"screening": 0.0104, "electrons": "30 σ, 32 π, 11 δ", "S²": 0.75, "highest_filled_level_eV": -4.74, "dipole_D": -5.36, "next_configuration_eV": 0.95, "starts_tried": 15}, {"distance_Å": 1.1, "screening": 0.00767, "electrons": "30 σ, 32 π, 11 δ", "S²": 0.76, "highest_filled_level_eV": -3.6, "dipole_D": -5.01, "spin_in_other_methods": {"Hartree–Fock": 3}, "next_configuration_eV": 0.42, "starts_tried": 21}, {"distance_Å": 1.2, "screening": 0.00555, "electrons": "31 σ, 32 π, 10 δ", "spin": 3, "S²": 3.8, "highest_filled_level_eV": -4.19, "dipole_D": -2.35, "next_configuration_eV": 0.67, "starts_tried": 32}, {"distance_Å": 1.3, "screening": 0.00397, "electrons": "31 σ, 32 π, 10 δ", "spin": 3, "S²": 3.79, "highest_filled_level_eV": -4.21, "dipole_D": -2.62, "starts_tried": 32}, {"distance_Å": 1.4, "screening": 0.00283, "electrons": "31 σ, 32 π, 10 δ", "spin": 3, "S²": 3.79, "highest_filled_level_eV": -3.52, "dipole_D": -2.46, "next_configuration_eV": 0.57, "starts_tried": 30}, {"distance_Å": 1.5, "screening": 0.00201, "electrons": "32 σ, 32 π, 9 δ", "spin": 3, "S²": 3.77, "highest_filled_level_eV": -3.75, "dipole_D": -1.05, "next_configuration_eV": 0.25, "starts_tried": 35}, {"distance_Å": 1.6, "screening": 0.00136, "electrons": "32 σ, 32 π, 9 δ", "spin": 3, "S²": 3.78, "highest_filled_level_eV": -4.19, "dipole_D": -1.93, "starts_tried": 34}, {"distance_Å": 1.8, "screening": 0.00054, "electrons": "32 σ, 32 π, 9 δ", "spin": 3, "S²": 3.79, "highest_filled_level_eV": -3.95, "dipole_D": -3.07, "next_configuration_eV": 0.25, "starts_tried": 42}, {"distance_Å": 2.0, "screening": 7.53e-05, "electrons": "33 σ, 32 π, 8 δ", "S²": 0.79, "highest_filled_level_eV": -4.55, "dipole_D": -4.14, "spin_in_other_methods": {"Hartree–Fock": 3, "MP2": 3}, "next_configuration_eV": 0.13, "starts_tried": 34}, {"distance_Å": 2.2, "screening": -0.000174, "electrons": "32 σ, 32 π, 9 δ", "S²": 1.02, "highest_filled_level_eV": -4.48, "dipole_D": -5.0, "next_configuration_eV": 0.24, "starts_tried": 38}, {"distance_Å": 2.4, "screening": -0.000288, "electrons": "32 σ, 32 π, 9 δ", "S²": 1.59, "highest_filled_level_eV": -4.27, "dipole_D": -5.31, "next_configuration_eV": 0.18, "starts_tried": 47}]}, "convergence_with_the_basis": [{"distance_Å": 0.45, "r²SCAN_eV": {"double_zeta": 2566.0, "triple_zeta": 2529.1, "quadruple_zeta": 2523.1}, "triple_over_quadruple_in_%": 0.2}, {"distance_Å": 0.9, "r²SCAN_eV": {"double_zeta": 255.1, "triple_zeta": 248.8, "quadruple_zeta": 247.9}, "triple_over_quadruple_in_%": 0.4}, {"distance_Å": 1.4, "r²SCAN_eV": {"double_zeta": 32.98, "triple_zeta": 32.68, "quadruple_zeta": 32.62}, "triple_over_quadruple_in_%": 0.2}, {"distance_Å": 1.8, "r²SCAN_eV": {"double_zeta": 4.873, "triple_zeta": 4.846, "quadruple_zeta": 4.827}, "triple_over_quadruple_in_%": 0.4}], "against_VASP": {"about": "How close VASP's PAW files can come. These are other runs than those above: r²SCAN without spin and with Fermi smearing of 0.3 eV, for the pair and its atoms, so that both codes treat spin and occupations alike. The values are free energies. VASP had its PBE-made files, a cubic box of 11 Å and the stated cutoff. Its error is against PySCF with all electrons, and includes those of its frozen cores, its overlapping spheres, its cutoff and its box, and that of PySCF's basis. The box's reached 3.5% in tests with Cs, at 3 eV. VASP's error is given as a percentage only where the all-electron repulsion is over 3 eV. A null is a run that didn't converge or finish, as VASP's may not where its spheres overlap far.", "values": [{"distance_Å": 0.9, "all_electrons_eV": 246.6, "VASP_eV": {"Ti and Sb at 400 eV": 19.12, "Ti_pv and Sb at 400 eV": 45.22, "Ti_sv_GW and Sb_sv_GW at 900 eV": 294.7}, "error_in_%": {"Ti and Sb at 400 eV": -92.2, "Ti_pv and Sb at 400 eV": -81.7, "Ti_sv_GW and Sb_sv_GW at 900 eV": 19.5}}, {"distance_Å": 1.0, "all_electrons_eV": 165.5, "VASP_eV": {"Ti and Sb at 400 eV": 17.04, "Ti_pv and Sb at 400 eV": 34.16, "Ti_sv_GW and Sb_sv_GW at 900 eV": 183.2}, "error_in_%": {"Ti and Sb at 400 eV": -89.7, "Ti_pv and Sb at 400 eV": -79.4, "Ti_sv_GW and Sb_sv_GW at 900 eV": 10.7}}, {"distance_Å": 1.1, "all_electrons_eV": 111.0, "VASP_eV": {"Ti and Sb at 400 eV": 16.46, "Ti_pv and Sb at 400 eV": 29.18, "Ti_sv_GW and Sb_sv_GW at 900 eV": 116.0}, "error_in_%": {"Ti and Sb at 400 eV": -85.2, "Ti_pv and Sb at 400 eV": -73.7, "Ti_sv_GW and Sb_sv_GW at 900 eV": 4.5}}, {"distance_Å": 1.2, "all_electrons_eV": 73.68, "VASP_eV": {"Ti and Sb at 400 eV": 15.8, "Ti_pv and Sb at 400 eV": 26.15, "Ti_sv_GW and Sb_sv_GW at 900 eV": 75.09}, "error_in_%": {"Ti and Sb at 400 eV": -78.6, "Ti_pv and Sb at 400 eV": -64.5, "Ti_sv_GW and Sb_sv_GW at 900 eV": 1.9}}, {"distance_Å": 1.3, "all_electrons_eV": 48.4, "VASP_eV": {"Ti and Sb at 400 eV": 14.54, "Ti_pv and Sb at 400 eV": 23.03, "Ti_sv_GW and Sb_sv_GW at 900 eV": 48.87}, "error_in_%": {"Ti and Sb at 400 eV": -70.0, "Ti_pv and Sb at 400 eV": -52.4, "Ti_sv_GW and Sb_sv_GW at 900 eV": 1.0}}, {"distance_Å": 1.4, "all_electrons_eV": 31.51, "VASP_eV": {"Ti and Sb at 400 eV": 12.7, "Ti_pv and Sb at 400 eV": 19.31, "Ti_sv_GW and Sb_sv_GW at 900 eV": 31.64}, "error_in_%": {"Ti and Sb at 400 eV": -59.7, "Ti_pv and Sb at 400 eV": -38.7, "Ti_sv_GW and Sb_sv_GW at 900 eV": 0.4}}, {"distance_Å": 1.5, "all_electrons_eV": 20.32, "VASP_eV": {"Ti and Sb at 400 eV": 10.45, "Ti_pv and Sb at 400 eV": 15.13, "Ti_sv_GW and Sb_sv_GW at 900 eV": 20.3}, "error_in_%": {"Ti and Sb at 400 eV": -48.6, "Ti_pv and Sb at 400 eV": -25.5, "Ti_sv_GW and Sb_sv_GW at 900 eV": -0.1}}, {"distance_Å": 1.6, "all_electrons_eV": 12.63, "VASP_eV": {"Ti and Sb at 400 eV": 7.896, "Ti_pv and Sb at 400 eV": 10.76, "Ti_sv_GW and Sb_sv_GW at 900 eV": 12.57}, "error_in_%": {"Ti and Sb at 400 eV": -37.5, "Ti_pv and Sb at 400 eV": -14.8, "Ti_sv_GW and Sb_sv_GW at 900 eV": -0.4}}, {"distance_Å": 1.8, "all_electrons_eV": 3.259, "VASP_eV": {"Ti and Sb at 400 eV": 2.404, "Ti_pv and Sb at 400 eV": 3.095, "Ti_sv_GW and Sb_sv_GW at 900 eV": 3.236}, "error_in_%": {"Ti and Sb at 400 eV": -26.2, "Ti_pv and Sb at 400 eV": -5.0, "Ti_sv_GW and Sb_sv_GW at 900 eV": -0.7}}, {"distance_Å": 2.0, "all_electrons_eV": -1.226, "VASP_eV": {"Ti and Sb at 400 eV": -1.402, "Ti_pv and Sb at 400 eV": -1.238, "Ti_sv_GW and Sb_sv_GW at 900 eV": -1.23}}, {"distance_Å": 2.2, "all_electrons_eV": -3.06, "VASP_eV": {"Ti and Sb at 400 eV": -3.121, "Ti_pv and Sb at 400 eV": -3.042, "Ti_sv_GW and Sb_sv_GW at 900 eV": -3.055}}]}, "notes_on_the_results": {"doubts": ["At 0.45, 1.5, 1.8, 2, 2.2 Å a coupled-cluster amplitude is over 0.25, so one determinant describes the pair poorly, and MP2 and CCSD(T) are less sure there."]}, "run_times": ["a free atom's levels in PySCF, in r²SCAN and then Hartree–Fock, to choose its frozen core, 2 runs (1 atoms): 5 to 17 s each on 16 vCPUs (AMD EPYC).", "all-electron runs of a free atom in PySCF: a search of its configurations in r²SCAN, and then LDA, PBE0, ωB97M-V, Hartree–Fock, MP2 and CCSD(T), 2 runs (1 atoms): 54 to 135 s each on 16 vCPUs (AMD EPYC).", "all-electron runs of the pair at each distance in PySCF: a search of its configurations in r²SCAN, and then LDA, PBE0, ωB97M-V, Hartree–Fock, MP2 and CCSD(T) (2 atoms): 8,794 s on 32 vCPUs (AMD EPYC).", "a search of the pair's configurations, in all-electron Hartree–Fock in PySCF (2 atoms): 3,808 s on 16 vCPUs (AMD EPYC).", "all-electron runs of a free atom in PySCF, from each high-spin filling of its s and d orbitals: r²SCAN, LDA, PBE0, ωB97M-V, Hartree–Fock, MP2 and CCSD(T) (1 atoms): 83 s on 16 vCPUs (Intel Xeon).", "all-electron r²SCAN single points without spin in PySCF, of the pair and its atoms (2 atoms): 186 s on 16 vCPUs (AMD EPYC)."]}